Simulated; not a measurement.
{"formula": "Tl2U3HfO12", "space_group": "R-3m", "property": "band gap", "method": {"name": "HSE06, without phonons or spin–orbit coupling, but for the values that name the coupling", "program": "dft", "known_error": "In our three tests on gaps that end in an empty f level, HSE06 without spin–orbit coupling lay 0 to 1.1 eV above the measured optical gap."}, "notes": ["The change that spin–orbit coupling makes to the gap is from HSE06 made self-consistent with it.", "Coordinates of k are in the reciprocal axes of the conventional cell."], "values": {"band_gap_eV": 3.64, "gap_type": "indirect", "valence_top_at": "zone-boundary point k = (0.5, 0, 0.5)", "conduction_bottom_at": "zone-boundary point k = (0, 0, 1.5)", "least_direct_gap_eV": 3.75, "least_direct_gap_at": "zone-boundary point k = (0.5, 0, 0.5)", "band_gap_with_spin_orbit_eV": 3.1, "least_direct_gap_with_spin_orbit_eV": 3.21}, "structure": {"cell": {"a": 7.957, "c": 18.534}, "sites": [["Tl", "6c", 0, 0, 0.3277], ["U", "9d", 0.5, 0, 0.5], ["Hf", "3a", 0, 0, 0], ["O", "18h", 0.121, 0.879, 0.1944], ["O", "18h", 0.1241, 0.8759, 0.9366]], "relaxed_in": "r²SCAN", "starting_structure": "a calculated one from the Alexandria database"}, "ground_state": {"method": "r²SCAN", "program": "dft", "energy_above_hull_meV_per_atom": 55, "band_gap_eV": 2.08, "band_gap_with_spin_orbit_eV": 1.57, "magnetic_order": "none"}, "run_times": {"this_property": ["HSE06 single point with band energies, 2 runs (18 atoms): 48 s (16 k-points, bands at 2 k-points) and 2.3 min (3×3×3 k-mesh, bands at 5 k-points) on 16 vCPUs (Intel Xeon).", "HSE06+SOC single point with band energies (18 atoms, 16 k-points, bands at 2 k-points): 2.0 min on 32 vCPUs (AMD EPYC).", "Together these used 1.9 vCPU-hours."]}}